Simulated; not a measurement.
{"formula": "CaAg2PuCl8", "space_group": "P2/m", "property": "orbital make-up of the electronic states", "method": {"name": "r²SCAN+U (U = 1 eV on Pu), with Löwdin's projections of the states", "program": "dft", "known_error": "We haven't tested it with a U on an f shell, and without a U another choice of orbitals often changes a share by 10 to 60% of itself, and typically moves a centre by 0.1 eV, or by 0.3 for an early metal's d and 0.7 for a metal's p."}, "notes": ["The DFT code projects the states on free atoms' orbitals, made orthogonal by Löwdin's method, and our own script averages over energy, so counts and shares are approximate.", "A shell's centre is the mean energy of the middle 80% of its filled states, over all its element's atoms, and its marks are the means around their 10% and 90% points. Its count includes its share of the bonds, so a formally empty shell has one too.", "Energies are from the valence-band top, and states are counted down to −12 eV, or −17 for Pu 6d and Cl 3p. A shell may have gaps between its marks, so its centre is a mean and needn't be a level. Weight in a distant band can pull a mark far out, and the centre too.", "The U lowers the filled states of the shell that it acts on and raises the empty ones, so these figures depend on its size.", "In reality the 5f states of Pu are much changed by spin–orbit coupling and by correlation, which are left out, so their figures are only a rough guide.", "The shares of the highest filled and the lowest empty state are means over any states that are degenerate with them. Those within 0.3 eV can differ, since a flatter band nearby can outweigh that state.", "The rest of the states lies in shells that aren't named, such as most elements' outer s, or in no orbital, as between the atoms. Most metals' empty p shells aren't projected on, so their neighbours' counts and shares take in part of that weight.", "The empty d shell of Ca is projected on for the shares, and not for the counts.", "The d shells of Ca and Pu are wide enough to take in part of the neighbours' states, so their weight in the filled states can be too high.", "The remaining notes are on the crystal's structure and ground state.", "r²SCAN+U can choose the wrong magnetic order, or give one to a crystal that really has none."], "caution": "The crystal's structure or ground state is in some doubt; see the notes after the results.", "structure": {"cell": {"a": 6.204, "b": 8.189, "c": 6.452, "beta": 93.22}, "sites": [["Ag", "2i", 0, 0.2417, 0], ["Ca", "1g", 0.5, 0, 0.5], ["Pu", "1h", 0.5, 0.5, 0.5], ["Cl", "2m", 0.2282, 0, 0.1667], ["Cl", "2n", 0.2266, 0.5, 0.1733], ["Cl", "4o", 0.2783, 0.2616, 0.6616]], "relaxed_in": "r²SCAN+U (U = 1 eV on Pu)", "starting_structure": "a calculated one from the Alexandria database"}, "values": {"filled_shells": {"Ag 4d": {"electrons_per_atom": 9.9, "centre_eV": -1.85, "lower_mark_eV": -3.5, "upper_mark_eV": -0.5}, "Pu 6d": {"electrons_per_atom": 2.1, "centre_eV": null, "lower_mark_eV": null, "upper_mark_eV": -2.3}, "Pu 5f": {"electrons_per_atom": 4.9, "centre_eV": -2.47, "lower_mark_eV": -3.4, "upper_mark_eV": -1.1}, "Cl 3p": {"electrons_per_atom": 5.5, "centre_eV": -2.73, "lower_mark_eV": -4.0, "upper_mark_eV": -1.1}}, "shares_within_0.3_eV_of_the_valence_band_top_percent": {"Cl 3p": 46, "Ag 4d": 44, "Pu 5f": 7, "Ca 3d": 1, "Pu 6d": 1, "the rest": 2}, "shares_within_0.3_eV_of_the_conduction_band_bottom_percent": {"Pu 5f": 79, "Cl 3p": 15, "Ag 4d": 4, "the rest": 2}, "shares_of_the_highest_filled_state_percent": {"Cl 3p": 50, "Ag 4d": 45, "Ca 3d": 2, "Pu 6d": 2, "the rest": 1}, "shares_of_the_lowest_empty_state_percent": {"Pu 5f": 79, "Cl 3p": 15, "Ag 4d": 4, "the rest": 2}}, "ground_state": {"method": "r²SCAN+U", "program": "dft", "energy_above_hull_meV_per_atom": 25, "magnetic_order": "antiferromagnetic"}, "notes_on_the_results": {"notes": ["Part of Pu 6d lies far down, among the s bands, which pull its lower mark down to −15.1 eV, and can pull its centre too, which comes out at −6.15 eV, so neither is given as a value.", "The remaining notes are on the crystal's structure and ground state.", "The ground state's moments on plutonium are the spins alone, without the orbital moments that spin–orbit coupling brings. The real moments on plutonium, and their order, may be quite different, or they may vanish.", "The electrons with a U may settle in several states, and this is the lowest that a search found in this cell."]}, "run_times": {"this_property": ["r²SCAN+U single point with density of states, 2 runs (24 atoms, 45 k-points, 324-point k-mesh for the density of states, spin-polarised): 2.5 to 3.2 min each on 16 vCPUs (Intel Xeon).", "Of these, the runs added for the analysis of the shells (methods run: r²SCAN+U) used 39 vCPU-minutes.", "Of these, the runs added for the analysis of the band edges (methods run: r²SCAN+U) used 51 vCPU-minutes.", "A calculation may also rest on runs that weren't added for it."]}}